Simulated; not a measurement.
{"formula": "Cs3RhH6", "space_group": "Fm-3m", "property": "spin–orbit splittings at the band edges", "method": {"name": "r²SCAN with spin–orbit coupling", "program": "dft", "known_error": "In our tests on 11 semiconductors with no atom heavier than tellurium, r²SCAN's split-off energies were typically 5% under the measured ones (in Carrier and Wei, arXiv:cond-mat/0403409), while its gaps are usually too narrow, and its spin splittings have had only one test against measurement (Sakano et al., arXiv:1205.3005)."}, "notes": ["The bands, and so the gap, were made self-consistent with spin–orbit coupling, with no atom moved.", "The crystal has an inversion, which with time reversal keeps every level twofold, so no band's spins are split.", "The remaining notes are on the crystal's structure and ground state.", "The gap in r²SCAN is typically 20 to 30% too narrow, by our tests."], "values": {"r²SCAN_gap_without_the_coupling_eV": 3.12, "r²SCAN_gap_with_the_coupling_eV": 3.0, "valence_top_at": "Γ", "conduction_bottom_at": "Γ", "valence_split_off_energy_eV": 0.19, "valence_spin_splitting_meV": 0, "valence_spin_splitting_coefficient_α_eV_Å": 0, "conduction_spin_splitting_meV": 0, "conduction_spin_splitting_coefficient_α_eV_Å": 0}, "structure": {"cell": {"a": 9.112}, "sites": [["Cs", "4a", 0, 0, 0], ["Cs", "8c", 0.25, 0.25, 0.25], ["Rh", "4b", 0.5, 0.5, 0.5], ["H", "24e", 0.3168, 0, 0]], "relaxed_in": "r²SCAN", "starting_structure": "a calculated one from the Alexandria database"}, "ground_state": {"method": "r²SCAN", "program": "dft", "energy_above_hull_meV_per_atom": 0, "magnetic_order": "none"}, "notes_on_the_results": {"notes": ["Without the coupling, the valence edge at Γ is a threefold level. With it, the edge there is twofold, counting spins, and a fourfold level lies 193 meV lower, which is the split-off energy. The coupling has the reverse of its sign in p orbitals, so papers often give this energy a minus sign.", "Without the coupling, the conduction edge isn't a threefold level that lies clear of the other bands, so it gets no split-off energy."]}, "run_times": {"this_property": ["r²SCAN+SOC single point with band energies (10 atoms, 4×4×4 k-mesh, with a search for the band edges over many further k-points): 5 s on 16 vCPUs (AMD EPYC)."]}}